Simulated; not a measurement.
{"formula": "Zr4Ta3", "space_group": "P6/mmm", "property": "plasma frequency and Fermi velocity", "method": {"name": "r²SCAN", "program": "The DFT code and BoltzTraP2 26.3.1", "known_error": "In our tests on 28 metals, its plasma frequencies missed the measured ones by 13% in the median and were mostly too high, most of all in the magnets Fe and FeSn, at 1.7 and 2.6 times the measured."}, "notes": ["BoltzTraP2 interpolated the bands from 297 irreducible k-points. The sums over the Fermi surface are at 300 K, without spin–orbit coupling. The plasma frequency is Drude's, unscreened. All electrons are taken to have one mean free path λ, which isn't calculated. Correlations that make electrons heavier are left out."], "structure": {"cell": {"a": 5.469, "c": 5.67}, "sites": [["Zr", "2c", "1/3", "2/3", 0], ["Zr", "2e", 0, 0, 0.234], ["Ta", "3g", 0.5, 0, 0.5]], "relaxed_in": "r²SCAN", "starting_structure": "a calculated one from the Alexandria database"}, "values": {"plasma_frequency_eV": 3.49, "rms_fermi_velocity_1e5_m_per_s": 2.81, "resistivity_times_mean_free_path_1e-16_ohm_m2": 12.0, "lowest_plasma_frequency_eV": 3.2, "highest_plasma_frequency_eV": 3.63, "resistivity_times_mean_free_path_along_best_axis_1e-16_ohm_m2": 11.6, "resistivity_times_mean_free_path_along_worst_axis_1e-16_ohm_m2": 12.9}, "ground_state": {"method": "r²SCAN", "program": "dft", "energy_above_hull_meV_per_atom": 118, "magnetic_order": "none"}, "notes_on_the_results": {"notes": ["The plasma frequency is 3.63 eV in the ab plane and 3.20 along c, with a root mean square of 3.49. On their own k-mesh, these sums have 1.24 states per eV and atom at the Fermi level.", "The resistivity times λ is 11.6 × 10⁻¹⁶ Ω m² in the ab plane and 12.9 along c, with a harmonic mean of 12.0."]}, "run_times": {"this_property": ["r²SCAN single point with band energies, 2 runs (7 atoms, 7×7×7 k-mesh): 8 s (bands at 60 k-points) and 9 s (bands at 133 k-points) on 4 vCPUs (AMD EPYC).", "r²SCAN single point with band energies, 3 runs (7 atoms, 7×7×7 k-mesh): from 5 s (bands at 297 k-points) to 10 s (bands at 320 k-points) on 16 vCPUs (AMD EPYC), summing to 25 s.", "BoltzTraP2, band interpolation and Boltzmann transport, 3 runs (7 atoms, 8 bands): from 3 s (60 irreducible k-points) to 4 s (297 irreducible k-points) on 4 vCPUs (Intel Xeon), summing to 11 s.", "Together these used 8.5 vCPU-minutes."]}}